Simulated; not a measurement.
{"formula": "Cs2MnU2Te6", "space_group": "C2/m", "property": "Bader charges", "method": {"name": "r²SCAN+rVV10, with Bader's analysis of the density", "program": "our DFT code", "known_error": "In our tests on over 100 crystals, our DFT code's and VASP's mean charges of an element differed by 0.01 e in the median, and by about 0.3 e at most, in perchlorates, where our DFT code's match a calculation with all the electrons."}, "notes": ["A Bader charge is not an oxidation state: in a salt it's usually smaller, and in an alloy it also counts how the atoms share the space.", "Our own script averages the atoms' charges, and gives any maximum of the density on a bond between two like atoms of a non-metal or metalloid to those atoms.", "Electrons between the atoms, as in an electride, count as an atom's unless the density has a maximum there.", "The values leave out spin–orbit coupling.", "The remaining notes are on the crystal's structure and ground state.", "A partly filled 5f shell has several states in r²SCAN, and a calculation can end in one that is up to 0.1 eV per atom above the lowest, with another gap and another ranking of the magnetic orders. In our tests, r²SCAN's volumes for metals with moments on uranium ran from 4% too small to 7% too large.", "Spin–orbit coupling, which is left out, splits the 5f bands of uranium, and DFT can miss strong correlation in them, so the real states at the Fermi level may be quite different.", "r²SCAN+rVV10 can give a metal moments that are too large, or that the real one lacks, and can choose the wrong order."], "caution": "The crystal's structure or ground state is in some doubt; see the notes after the results.", "values": {"mean_charges_e": {"Cs": 0.78, "Mn": 1.05, "U": 1.76, "Te": -1.02}, "mean_basin_volumes_Å3": {"Cs": 40.4, "Mn": 14.8, "U": 22.8, "Te": 46.9}}, "structure": {"cell": {"a": 7.571, "b": 12.995, "c": 9.416, "beta": 105.74}, "sites": [["Cs", "4g", 0, 0.1705, 0], ["Mn", "2c", 0, 0, 0.5], ["U", "4h", 0, 0.3319, 0.5], ["Te", "4i", 0.2659, 0, 0.3111], ["Te", "8j", 0.2272, 0.1593, 0.6866]], "relaxed_in": "r²SCAN+rVV10", "starting_structure": "a calculated one from the Alexandria database"}, "ground_state": {"method": "r²SCAN+rVV10", "program": "our DFT code", "energy_above_hull_meV_per_atom": 62, "magnetic_order": "antiferromagnetic"}, "notes_on_the_results": {"notes": ["The basins leave out 5% of the cell, where the density is under 0.001 electrons per bohr³.", "The remaining notes are on the crystal's structure and ground state.", "The ground state's moments on uranium are the spins alone, without the orbital moments that spin–orbit coupling brings. The real moments on uranium, and their order, may be quite different, and in many such metals they vanish.", "The ground state's bands, in r²SCAN+rVV10, touch or overlap only slightly, and that functional can close a real gap."]}, "run_times": {"this_property": ["Our DFT code, r²SCAN+rVV10 single point with Bader charges, with its SCF unconverged (44 atoms, 60 k-points, spin-polarised): 41 min on 16 vCPUs (Intel Xeon).", "Our DFT code, r²SCAN+rVV10 single point with Bader charges (44 atoms, 60 k-points, spin-polarised): 37 min on 32 vCPUs (AMD EPYC).", "Together these used 31 vCPU-hours."]}}